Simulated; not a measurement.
{"formula": "Mn7Co", "space_group": "Im-3m", "property": "relaxed structure and formation energy", "method": {"name": "r²SCAN", "program": "dft", "known_error": "On magnetic metals in our tests, it missed measured formation enthalpies by 0.08 eV per atom and volumes by 2% on average. Its competing phases and elements may have used one too. Put on one zero, their energies agreed within 0.13 meV per atom in nine of ten, but about one magnetic run in fifty ended in another state."}, "notes": ["A learned potential took the relaxation's first steps, and DFT finished it. No distortion of lower symmetry was looked for, except any that an order of spins or orbitals brings, so the crystal may be unstable against one.", "The hull is built from a list of measured and predicted phases of these elements, in the same method. Most of those were relaxed by a learned potential and then loosely by DFT, which in a few left the potential's cell as it was.", "In our tests the cohesive energies of 22 transition metals missed by 0.4 eV per atom on average, and a compound carries its elements' errors in proportion.", "The states at the Fermi level are averaged over about 0.1 eV.", "A label such as Mn1 counts that element's sites, in the structure's order.", "The formation energy is relative to antiferromagnetic δ-Mn (lower in r²SCAN than its usual form) and ferromagnetic fcc Co (lower in r²SCAN than its usual form).", "Our list of phases has no other structure of this formula, so none was compared.", "r²SCAN puts the magnetic metals Cr, Fe and Co too low in energy beside many of their compounds, so one that has been made can seem unstable, most of all where that element is among its competing phases. In our tests, the formation energies of CoSb, Co₂P, Zr₂Co, HfCo₂, FeGe, FeSi and Cr₃Si lay about 0.1 to 0.2 eV per atom above measured ones, but those of Pt's alloys with Cr or Fe (CrPt₃, FePt, FePt₃ and Fe₃Pt) lay about as far below.", "A non-collinear magnetic order, of which none was calculated, may be lower.", "r²SCAN can give a metal moments that are too large, or that the real one lacks, and can choose the wrong order.", "r²SCAN's large moments on Mn made several metals' volumes over 5% too large in our tests."], "caution": "Some of these results are doubtful; see the notes after them.", "values": {"formation_energy_eV_per_atom": -0.02, "energy_above_hull_meV_per_atom": 66, "cohesive_energy_eV_per_atom": 3.44, "band_gap_eV": 0.0, "states_at_fermi_level_per_eV_per_atom": 0.85, "unenhanced_sommerfeld_coefficient_mJ_per_K2_per_mol_of_atoms": 2.0, "density_g_per_cm3": 6.61, "volume_Å3_per_atom": 13.92, "magnetic_order": "ferrimagnetic", "kind_of_order_is_decided_in_this_method": true, "net_moment_μB_per_formula_unit": 5.7, "dimensions_of_bonding": 3, "is_polar": false, "nearest_neighbours_Å": {"Mn–Co": 2.62, "Mn–Mn": 2.62}, "neighbours": {"Mn1": "12 Mn (8 at 2.62 and 4 at 3.03 Å) and 2 Co at 3.03 Å", "Mn2": "2 Co at 2.62 Å and 12 Mn (6 at 2.62 and 6 at 3.03 Å)", "Co": "14 Mn (8 at 2.62 and 6 at 3.03 Å)"}, "lowest_mixture_of_other_formulas": [{"formula": "Mn", "share_of_atoms": 0.625}, {"formula": "Mn2Co", "space_group": "I4/mmm", "share_of_atoms": 0.375, "formation_energy_eV_per_atom": -0.227, "structure_is_from": "our own calculations"}], "energy_above_that_mixture_meV_per_atom": 66}, "structure": {"cell": {"a": 6.062}, "sites": [["Mn", "6b", 0, 0.5, 0.5], ["Mn", "8c", 0.25, 0.25, 0.25], ["Co", "2a", 0, 0, 0]], "relaxed_in": "r²SCAN", "before_relaxation": {"source": "a calculated one from the Alexandria database", "space_group": "Fm-3m", "cell": {"a": 7.008}, "sites": [["Mn", "4a", 0, 0, 0], ["Mn", "24d", 0, 0.25, 0.25], ["Co", "4b", 0.5, 0.5, 0.5]]}}, "notes_on_the_results": {"notes": ["The crystal's relaxation moved far from the starting structure.", "The crystal's relaxation began in space group Fm-3m with 8 atoms in the primitive cell, and didn't keep that symmetry.", "The relaxed crystal is itself among the listed phases, one built by analogy with a form of Fe₇Co."]}, "run_times": {"relaxation_and_ground_state": ["The learned potential PET-OMat, first guess at the structure, which DFT may not use (8 atoms): 11 s on 4 vCPUs (AMD EPYC).", "r²SCAN single point, 31 runs (8 atoms): from 4 s (8×8×8 k-mesh, light settings) to 42 s (8×8×8 k-mesh, spin-polarised, light settings) on 4 vCPUs, summing to 5.9 min.", "r²SCAN single point, 2 runs (spin-polarised, light settings): 6 s (8 atoms, 8×8×8 k-mesh) and 12 s (16 atoms, 216 k-points) on 16 vCPUs (AMD EPYC).", "r²SCAN single point (8 atoms, 9×9×9 k-mesh, spin-polarised): 3 s on one H100 GPU.", "r²SCAN relaxation (8 atoms, 432 k-points, spin-polarised, 6 steps): 2.1 min on 4 vCPUs (AMD EPYC 9R14).", "r²SCAN single point, 11 runs (spin-polarised, light settings): from 26 s to 2.0 min (both of those: 8 atoms, 8×8×8 k-mesh) on 4 vCPUs, summing to 9.8 min.", "r²SCAN single point, 6 runs (8 atoms, 8×8×8 k-mesh, spin-polarised, light settings): 25 s to 2.6 min each on 16 vCPUs, summing to 9.5 min.", "r²SCAN single point (8 atoms, 8×8×8 k-mesh, spin-polarised, light settings): 57 s on one H100 GPU.", "r²SCAN single point, with its SCF unconverged, 6 runs (8 atoms, 8×8×8 k-mesh, spin-polarised, light settings): 2.0 to 13 min each on 4 vCPUs, summing to 36 min.", "r²SCAN relaxation, 4 runs (spin-polarised): from 10 s (8 atoms, 7×7×7 k-mesh, 6 steps) to 40 s (16 atoms, 216 k-points, 9 steps) on 16 vCPUs (AMD EPYC), summing to 1.7 min.", "r²SCAN relaxation, 9 runs (spin-polarised): from 9 s (8 atoms, 7×7×7 k-mesh, 6 steps) to 55 s (8 atoms, 432 k-points, 20 steps) on 4 vCPUs, summing to 3.3 min.", "r²SCAN single point with band energies (8 atoms, 10×10×10 k-mesh, bands at 96 k-points, spin-polarised): 12 s on 4 vCPUs (AMD EPYC 9R45).", "Together these used 6.9 vCPU-hours and 60 s of an H100."]}}